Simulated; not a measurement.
{"formula": "LaAmO4", "space_group": "R-3m", "property": "orbital make-up of the electronic states", "method": {"name": "r²SCAN, with Löwdin's projections of the states", "program": "our DFT code", "known_error": "In our tests on 61 crystals, our DFT code and VASP agreed within 0.05 eV on a centre and 1 point on a share nine times in ten, but another choice of orbitals often changes a share by 10 to 60% of itself, and typically moves a centre by 0.1 eV, or by 0.3 for an early metal's d and 0.7 for a metal's p."}, "notes": ["Our DFT code projects the states on free atoms' orbitals, made orthogonal by Löwdin's method, and our own script averages over energy, so counts and shares are approximate.", "A shell's centre is the mean energy of the middle 80% of its filled states, over all its element's atoms, and its marks are the means around their 10% and 90% points. Its count includes its share of the bonds, so a formally empty shell has one too.", "What a shell has below the lowest energy that is counted, as in the 2s bands of N, O and F, is left out, so its count can be short.", "Energies are from the Fermi level, and states are counted down to −12 eV. A shell may have gaps between its marks, so its centre is a mean and needn't be a level. Weight in a distant band can pull a mark far out, and the centre too.", "In reality the 5f states of Am are much changed by spin–orbit coupling and by correlation, which are left out, so their figures are only a rough guide.", "Densities of states are of both spins, and are converged to about 5%, except beside narrow peaks and in dips. Those at the Fermi level are averaged over about 0.1 eV, so beside a steep edge they take in its tail.", "The rest of the states lies in shells that aren't named, such as most elements' outer s, or in no orbital, as between the atoms. Most metals' empty p shells aren't projected on, so their neighbours' counts and shares take in part of that weight.", "The d shells of La and Am are wide enough to take in part of the neighbours' states, so their weight in the filled states and at the Fermi level can be too high.", "The f shell of La is empty in the free atom, so its count is mixed in from other states, and its weight in the filled states and at the Fermi level depends much on the projection.", "The remaining notes are on the crystal's structure and ground state.", "Nearly all the compounds of Am from which the hull is built are copies of like elements' compounds, so a missing competing phase is likelier than usual.", "A partly filled 5f shell has several states in r²SCAN, and a calculation can end in one that is up to 0.1 eV per atom above the lowest, with another gap and another ranking of the magnetic orders. In our tests against measurement, r²SCAN bound trivalent americium too weakly, by about 0.8 eV for each Am atom, and tetravalent by 0.4. So it can make americium divalent where it really isn't.", "r²SCAN can give a metal moments that are too large, or that the real one lacks, and can choose the wrong order."], "caution": "The crystal's structure or ground state is in some doubt; see the notes after the results.", "values": {"filled_shells": {"La 5d": {"electrons_per_atom": 1.1, "centre_eV": -3.28, "lower_mark_eV": -4.3, "upper_mark_eV": -1.8}, "La 4f": {"electrons_per_atom": 0.2, "centre_eV": -2.19, "lower_mark_eV": -3.6, "upper_mark_eV": -1.3}, "Am 6d": {"electrons_per_atom": 1.3, "centre_eV": -3.74, "lower_mark_eV": -4.7, "upper_mark_eV": -2.0}, "Am 5f": {"electrons_per_atom": 5.8, "centre_eV": -1.74, "lower_mark_eV": -3.3, "upper_mark_eV": -0.6}, "O 2p": {"electrons_per_atom": 4.6, "centre_eV": -2.72, "lower_mark_eV": -4.2, "upper_mark_eV": -1.4}}, "states_at_the_fermi_level_per_eV_per_atom": 0.35, "mean_states_per_eV_per_atom_in_ranges_from_the_fermi_level": {"−1.5 to 0 eV": 0.56, "−0.3 to 0 eV": 0.22, "0 to 0.3 eV": 0.33, "0 to 1.5 eV": 0.27}, "shares_at_the_fermi_level_percent": {"Am 5f": 49, "O 2p": 46, "La 5d": 1, "La 4f": 1, "the rest": 3}, "states_at_the_fermi_level_per_eV_per_atom_of_its_element": {"La 5d": 0.02, "La 4f": 0.011, "Am 6d": 0.008, "Am 5f": 1.05, "O 2p": 0.24}}, "structure": {"cell": {"a": 3.919, "c": 18.818}, "sites": [["La", "3a", 0, 0, 0], ["Am", "3b", 0, 0, 0.5], ["O", "6c", 0, 0, 0.1362], ["O", "6c", 0, 0, 0.3861]], "relaxed_in": "r²SCAN", "starting_structure": "a guess, made by putting other elements into another crystal's structure, with its cell estimated from like compounds, by learned potentials and a fit to DFT's volumes"}, "ground_state": {"method": "r²SCAN", "program": "our DFT code", "energy_above_hull_meV_per_atom": 0, "magnetic_order": "ferromagnetic"}, "notes_on_the_results": {"notes": ["Within 1.5 eV of the Fermi level the density of states, per eV and atom and averaged over about 0.1 eV, is highest (2.08) at the lower end of that range. Unaveraged, it is under 0.002, as in a gap or a very light band, from about +0.82 to +1.07 eV.", "The remaining notes are on the crystal's structure and ground state.", "The ground state's moments on americium are the spins alone, without the orbital moments that spin–orbit coupling brings. The real moments on americium, and their order, may be quite different, or they may vanish.", "r²SCAN puts the filled 5f levels of americium too high and the empty ones too low, which can close a gap, and then makes its magnetic order unreliable. Such salts are usually insulators, so the real crystal may well have a gap."]}, "run_times": {"this_property": ["Our DFT code, r²SCAN single point with density of states (6 atoms, 11×11×11 k-mesh, 20×20×20 k-mesh for the density of states, spin-polarised): 62 s on 16 vCPUs (Intel Xeon)."]}}